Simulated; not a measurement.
{"title": "Mo dissolved in CuAl₂", "series": ["Guests in CuAl₂, on the Al site", "Guests in CuAl₂, on the Cu site", "Mo in intermetallic compounds, on a host atom's site"], "method": "Plane-wave PAW DFT in our DFT code, in a neutral periodic cell of the ideal crystal, of fixed size, at 0 K, with no zero-point energy or spin–orbit coupling. The learned potential PET-MAD-S 1.6 proposed starting structures, and gives none of the values. r²SCAN relaxed them with quicker settings: a 2×2×2 k-mesh, a smearing of 0.2 eV, coarser grids, larger cores for a host's late metals, and plane waves that fade out around 390 eV. r²SCAN's energies are single points at those structures, on a 6×6×5 mesh (interpolated from a coarser one) with that cutoff at 450 eV and a search for lower electronic and magnetic states, and are extrapolated from a smearing of 0.1 eV to none. PBEsol, RPBE and optB86b-vdW gave single points on the coarse mesh, with spin only where r²SCAN has moments and with those structures stretched to each one's own lattice, and take r²SCAN's correction for the mesh.", "definitions": "A solution energy is that of putting one guest atom in the crystal, and is positive where that costs energy. The guest comes from body-centred cubic Mo. A removed host atom goes to a reservoir at either of two limits. Each is where the host meets that pure element (face-centred cubic Cu; face-centred cubic Al) or, if that comes first, where the other element's vacancies cost nothing. Each method has its own limits, which are named as in r²SCAN. These are outer bounds, which ignore antisites, the host's other compounds and any that the guest would form. A relaxation volume is by how much the defect would swell the crystal at a fixed shape (which the bulk modulus also assumes), from the cell's pressure. The strain energy is roughly what that swelling would take off the solution energy, and hasn't been taken off. A route's highest saddle includes the making of any vacancy, and so is its activation energy in equilibrium, along its easiest direction. Routes and sites that aren't listed aren't compared, and may be lower.", "known_errors": "These solution energies haven't been checked against measurements. In compounds, activation energies were on average 51% off the measured ones, and 9 of 10 were too high. That misses our mark for the values. In tests, a final mesh 1.6 times as dense moved 9 solution energies by 0.03 eV on average (0.9% of their size, and 0.06 eV at most). Cells of twice the size moved 15 solution energies by 0.05 eV on average (1.4% of their size, and 0.19 eV at most). VASP in our DFT code's place moved 9 solution energies by 0.01 eV on average (0.3% of their size, and 0.03 eV at most).", "host": {"name": "CuAl₂", "structure": "the θ phase", "space_group": "I4/mcm (140)", "r²SCAN lattice constants, Å": [6.001, 6.001, 4.801], "r²SCAN bulk modulus, GPa": 114, "supercell": "96 sites, at least 12 Å from their images", "formation energy, eV per atom": {"r²SCAN": -0.16, "PBEsol": -0.17, "RPBE": -0.15, "optB86b-vdW": -0.16}, "r²SCAN mean Bader charges, e": {"Cu": -2.1, "Al": 1.06}, "r²SCAN chemical potentials, in eV from the pure elements'": {"Cu-rich": {"Cu": 0.0, "Al": -0.24}, "Al-rich": {"Cu": -0.48, "Al": 0.0}}}, "sites": {"on the Cu site": {"solution energy, eV": {"against pure Cu": {"r²SCAN": 1.36, "PBEsol": 1.26, "RPBE": 1.11, "optB86b-vdW": 1.18}, "Cu-rich": {"r²SCAN": 1.36, "PBEsol": 1.26, "RPBE": 1.11, "optB86b-vdW": 1.18}, "Al-rich": {"r²SCAN": 0.88, "PBEsol": 0.74, "RPBE": 0.65, "optB86b-vdW": 0.7}}, "agreement": "r²SCAN, PBEsol, RPBE and optB86b-vdW put its value against pure Cu from 1.11 to 1.36 eV, a spread of 18% of r²SCAN's value.", "in r²SCAN": {"guest's nearest atoms' distances, Å": {"Cu": [2.5, 2.5], "Al": [2.59, 2.59, 2.59, 2.59, 2.59, 2.59, 2.6, 2.6]}, "guest's Bader charge, e": -3.09, "guest's Bader volume, Å³": 29.1, "guest's moment, μB": 0.0, "relaxation volume, Å³": 9.8, "those distances in the perfect crystal, Å": {"Cu": [2.4, 2.4], "Al": [2.56, 2.56, 2.56, 2.56, 2.56, 2.56, 2.56, 2.56]}, "guest's distance from the site, Å": 0.0, "largest move of a host atom, Å": 0.1, "strain energy of the fixed cell, eV": 0.02, "atoms around the guest (x y z from it, Å)": "Cu -0.01 0.00 -2.50; Cu -0.01 0.00 2.50; Al 2.07 -0.96 -1.22; Al 0.95 -2.08 1.22; Al -0.96 2.07 1.21; Al -2.08 0.96 -1.21; Al 0.96 2.09 -1.20; Al 2.08 0.97 1.21; Al -2.09 -0.97 1.20; Al -0.97 -2.08 -1.20"}}, "on the Al site": {"solution energy, eV": {"against pure Al": {"r²SCAN": 0.69, "PBEsol": 0.87, "RPBE": 0.85, "optB86b-vdW": 0.88}, "Cu-rich": {"r²SCAN": 0.45, "PBEsol": 0.61, "RPBE": 0.62, "optB86b-vdW": 0.64}, "Al-rich": {"r²SCAN": 0.69, "PBEsol": 0.87, "RPBE": 0.85, "optB86b-vdW": 0.88}}, "agreement": "r²SCAN, PBEsol, RPBE and optB86b-vdW put its value against pure Al from 0.69 to 0.88 eV, a spread of 28% of r²SCAN's value.", "in r²SCAN": {"guest's nearest atoms' distances, Å": {"Al": [2.54, 2.88, 2.88, 2.88, 2.88, 2.88, 2.88, 3.04, 3.04], "Cu": [2.74, 2.74, 2.74, 2.75]}, "guest's Bader charge, e": -0.61, "guest's Bader volume, Å³": 21.0, "guest's moment, μB": 0.0, "relaxation volume, Å³": -2.1, "those distances in the perfect crystal, Å": {"Cu": [2.56, 2.56, 2.56, 2.56], "Al": [2.7, 2.85, 2.85, 3.07, 3.07, 3.07, 3.07, 3.19, 3.19, 3.19, 3.19]}, "guest's distance from the site, Å": 0.38, "largest move of a host atom, Å": 0.22, "strain energy of the fixed cell, eV": 0.0, "atoms around the guest (x y z from it, Å)": "Al -1.79 1.80 0.00; Cu -0.72 -2.36 -1.19; Cu 2.36 0.73 -1.19; Cu -0.72 -2.36 1.20; Cu 2.36 0.73 1.20; Al 1.26 -1.26 -2.25; Al -1.60 -0.29 -2.37; Al 0.29 1.61 -2.37; Al 1.26 -1.26 2.26; Al -1.60 -0.29 2.38; Al 0.29 1.61 2.38; Al -2.72 -1.35 0.00; Al 1.35 2.72 0.00; Al 1.33 -3.23 0.00; Al 3.23 -1.33 0.00"}}}, "compared": {"Cu-rich": {"lowest of these sites": {"r²SCAN": "Al site", "PBEsol": "Al site", "RPBE": "Al site", "optB86b-vdW": "Al site"}, "each route's highest saddle over the guest on its lowest site, eV": {"by Al vacancies": {"r²SCAN": 2.05, "PBEsol": 2.08, "RPBE": 1.87, "optB86b-vdW": 1.94}}}, "Al-rich": {"lowest of these sites": {"r²SCAN": "Al site", "PBEsol": "Cu site", "RPBE": "Cu site", "optB86b-vdW": "Cu site"}, "each route's highest saddle over the guest on its lowest site, eV": {"by Al vacancies": {"r²SCAN": 2.28, "PBEsol": 2.47, "RPBE": 2.29, "optB86b-vdW": 2.37}}}}, "run_times": ["r²SCAN relaxation of the perfect supercell, in our DFT code (96 atoms): 31 s on 16 vCPUs (AMD EPYC).", "r²SCAN single points at the full cutoff, on the fine mesh with a search for lower electronic states, and on the coarse mesh, in our DFT code, 3 runs (96 atoms): 420 to 633 s each on 16 vCPUs (AMD EPYC, Intel Xeon).", "single points in PBEsol, RPBE, optB86b-vdW, in our DFT code, 3 runs (96 atoms): 53 to 102 s each on 8 vCPUs (AMD EPYC).", "relaxations of a reference crystal or molecule in each functional, in our DFT code, 8 runs (1 to 6 atoms): 5 to 119 s each on 8 vCPUs (AMD EPYC).", "a search for single sites' forms with the learned potential PET-MAD-S 1.6, which only proposes structures, 2 runs (96 atoms): 90 to 116 s each on 4 vCPUs (AMD EPYC).", "r²SCAN relaxations of one site, in our DFT code, 2 runs (96 atoms): 89 to 90 s each on 8 vCPUs (AMD EPYC)."]}